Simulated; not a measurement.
{"series": "AlClF2* → AlClF* + F*, on the clean faces of conductors", "what_changes": "the face", "about": "These values are gathered from the members' own records, and the series may have further members that aren't given here. A pair of members is compared in the methods that have both. The methods disagree on it if two put it in opposite orders, each by more than any stated margin, and it's otherwise too close to tell if one is within that margin. Signs are counted likewise. A percentage is null where the mean size is within the margin. Agreement between methods doesn't show that they're right.", "quantities": [{"quantity": "the reaction's energy, in eV", "methods_and_checks": ["Plane-wave PAW DFT. rev-vdW-DF2 made the structures and vibrations, from starts that learned potentials proposed, and r²SCAN+rVV10, optB88-vdW and RPBE are single points on those structures. optB88-vdW is close kin to rev-vdW-DF2, so their agreement shows little, and RPBE has no dispersion, so it binds large fragments too weakly. A star marks what is adsorbed. Each fragment is alone in its cell on a clean face, where a film that grows is crowded and rough. Energies are electronic, with no zero-point energy unless they say so. Against 9 binding energies of H, O and small molecules on Ru, Rh and Ir, derived from measurements, the mean absolute error was 0.33 eV (29% of the mean size) in rev-vdW-DF2, 0.49 (43%) in r²SCAN+rVV10, 0.33 (29%) in optB88-vdW and 0.29 (25%) in RPBE. In rev-vdW-DF2, all of them were too strong. RPBE's error is mostly that of NH₃ and two alkanes, which it binds too weakly or not at all. In rev-vdW-DF2, 7 differences between them of over 0.2 eV (0.61 on average) were 25% off, and 100% had the right sign. So rev-vdW-DF2 missed our pass mark (0.2 eV and 25%, with differences under 50% off and 85% right in sign). Trends between faces are barely tested. No measured case had a halogen, a precursor or a large ligand, or was on Mo or a compound. In all 26 whole reactions that were checked against tabulated enthalpies (of metal halides, carbonyls and RuO₄), all four methods put the way from the gaseous precursor to the film too far uphill, by a mean 1.6 to 1.9 eV a molecule (47% to 57% of the mean size). Their spread doesn't show this error, and how it's shared among the steps is unknown."], "members": [{"member": "Al₃Ta(110)", "rev-vdW-DF2": 0.79, "r²SCAN+rVV10": 0.89, "optB88-vdW": 0.81, "RPBE": 0.73}, {"member": "Al₃Ti(110)", "rev-vdW-DF2": 0.5, "r²SCAN+rVV10": 0.56, "optB88-vdW": 0.52, "RPBE": 0.45}, {"member": "CoAl(110)", "rev-vdW-DF2": 0.63, "r²SCAN+rVV10": 0.54, "optB88-vdW": 0.64, "RPBE": 0.62}, {"member": "D0₂₃-ZrAl₃(110)", "rev-vdW-DF2": 0.26, "r²SCAN+rVV10": 0.32, "optB88-vdW": 0.3, "RPBE": 0.23}, {"member": "IrAl(110)", "rev-vdW-DF2": 0.66, "r²SCAN+rVV10": 0.76, "optB88-vdW": 0.66, "RPBE": 0.58}, {"member": "NiAl(100)", "rev-vdW-DF2": 0.1, "r²SCAN+rVV10": 0.18, "optB88-vdW": 0.09, "RPBE": -0.06}, {"member": "NiAl(110)", "rev-vdW-DF2": 0.68, "r²SCAN+rVV10": 0.78, "optB88-vdW": 0.69, "RPBE": 0.6}, {"member": "Ni₂Al₃(10-11)", "rev-vdW-DF2": 0.34, "r²SCAN+rVV10": 0.43, "optB88-vdW": 0.37, "RPBE": 0.26}, {"member": "RhAl(110)", "rev-vdW-DF2": 0.54, "r²SCAN+rVV10": 0.62, "optB88-vdW": 0.51, "RPBE": 0.38}, {"member": "RuAl(100)", "rev-vdW-DF2": 0.75, "r²SCAN+rVV10": 1.2, "optB88-vdW": 0.71, "RPBE": 0.7}, {"member": "RuAl(110)", "rev-vdW-DF2": 0.56, "r²SCAN+rVV10": 0.64, "optB88-vdW": 0.58, "RPBE": 0.58}, {"member": "γ-TiAl(110)", "rev-vdW-DF2": 0.45, "r²SCAN+rVV10": 0.55, "optB88-vdW": 0.48, "RPBE": 0.47}], "agreement": {"margin": 0.05, "all methods but RPBE": {"on_each_member's_sign": {"agree": 12, "disagree": 0}, "on_each_pair's_order": {"agree": 52, "disagree": 3, "too_close_to_tell": 11}}, "all methods": {"on_each_member's_sign": {"agree": 11, "disagree": 1}, "on_each_pair's_order": {"agree": 49, "disagree": 5, "too_close_to_tell": 12}}, "r²SCAN+rVV10 against rev-vdW-DF2": {"on_each_member's_sign": {"agree": 12, "disagree": 0}, "on_each_pair's_order": {"agree": 55, "disagree": 2, "too_close_to_tell": 9}, "mean_difference": 0.101, "mean_absolute_difference_as_percent_of_the_mean_size": 22.2, "mean_absolute_difference_in_changes_between_members_as_percent_of_their_mean_size": 42.6}, "optB88-vdW against rev-vdW-DF2": {"on_each_member's_sign": {"agree": 12, "disagree": 0}, "on_each_pair's_order": {"agree": 56, "disagree": 0, "too_close_to_tell": 10}, "mean_difference": 0.00833, "mean_absolute_difference_as_percent_of_the_mean_size": 4.2, "mean_absolute_difference_in_changes_between_members_as_percent_of_their_mean_size": 11.6}, "RPBE against rev-vdW-DF2": {"on_each_member's_sign": {"agree": 11, "disagree": 1}, "on_each_pair's_order": {"agree": 54, "disagree": 1, "too_close_to_tell": 11}, "mean_difference": -0.06, "mean_absolute_difference_as_percent_of_the_mean_size": 12.8, "mean_absolute_difference_in_changes_between_members_as_percent_of_their_mean_size": 28.0}}}, {"quantity": "the barrier, as the rise from the reactants to the highest of them, the top and the products, in eV", "methods_and_checks": ["Plane-wave PAW DFT. rev-vdW-DF2 made the structures and vibrations, from starts that learned potentials proposed, and r²SCAN+rVV10, optB88-vdW and RPBE are single points on those structures. optB88-vdW is close kin to rev-vdW-DF2, so their agreement shows little, and RPBE has no dispersion, so it binds large fragments too weakly. A star marks what is adsorbed. Each fragment is alone in its cell on a clean face, where a film that grows is crowded and rough. Energies are electronic, with no zero-point energy unless they say so. Against 15 barriers of small molecules on Ru, Rh, Ir and NiAl, derived from measurements (three are those of functionals that match molecular beams, one of them RPBE), the mean absolute error was 0.41 eV (46% of the mean size) in rev-vdW-DF2, 0.50 (55%) in r²SCAN+rVV10, 0.35 (39%) in optB88-vdW and 0.16 (18%) in RPBE. On average rev-vdW-DF2 put the 7 from the gas 0.56 eV (77%) too low, the 5 splittings on the surface 0.29 eV (31%) too low and the 3 recombinations 0.28 eV (22%) too high. In rev-vdW-DF2, 29 differences between them of over 0.2 eV (0.87 on average) were 58% off, and 86% had the right sign. So rev-vdW-DF2 missed our pass mark (0.2 eV and 25%, with differences under 50% off and 85% right in sign). RPBE met it. Trends between faces are barely tested. No measured case had a halogen, a precursor or a large ligand, or was on Mo or a silicide. In all 26 whole reactions that were checked against tabulated enthalpies (of metal halides, carbonyls and RuO₄), all four methods put the way from the gaseous precursor to the film too far uphill, by a mean 1.6 to 1.9 eV a molecule (47% to 57% of the mean size). Their spread doesn't show this error, and how it's shared among the steps is unknown."], "members": [{"member": "Al₃Ta(110)", "rev-vdW-DF2": 0.79, "r²SCAN+rVV10": 0.89, "optB88-vdW": 0.81, "RPBE": 0.73}, {"member": "Al₃Ti(110)", "rev-vdW-DF2": 0.65, "r²SCAN+rVV10": 0.75, "optB88-vdW": 0.66, "RPBE": 0.59}, {"member": "CoAl(110)", "rev-vdW-DF2": 0.77, "r²SCAN+rVV10": 0.75, "optB88-vdW": 0.72, "RPBE": 0.69}, {"member": "D0₂₃-ZrAl₃(110)", "rev-vdW-DF2": 0.51, "r²SCAN+rVV10": 0.61, "optB88-vdW": 0.52, "RPBE": 0.45}, {"member": "IrAl(110)", "rev-vdW-DF2": 0.75, "r²SCAN+rVV10": 0.84, "optB88-vdW": 0.75, "RPBE": 0.71}, {"member": "NiAl(100)", "rev-vdW-DF2": 0.43, "r²SCAN+rVV10": 0.58, "optB88-vdW": 0.41, "RPBE": 0.34}, {"member": "NiAl(110)", "rev-vdW-DF2": 0.78, "r²SCAN+rVV10": 0.92, "optB88-vdW": 0.78, "RPBE": 0.74}, {"member": "Ni₂Al₃(10-11)", "rev-vdW-DF2": 0.54, "r²SCAN+rVV10": 0.64, "optB88-vdW": 0.55, "RPBE": 0.47}, {"member": "RhAl(110)", "rev-vdW-DF2": 0.64, "r²SCAN+rVV10": 0.71, "optB88-vdW": 0.59, "RPBE": 0.5}, {"member": "RuAl(100)", "rev-vdW-DF2": 1.14, "r²SCAN+rVV10": 1.36, "optB88-vdW": 1.11, "RPBE": 1.04}, {"member": "RuAl(110)", "rev-vdW-DF2": 0.56, "r²SCAN+rVV10": 0.64, "optB88-vdW": 0.58, "RPBE": 0.58}, {"member": "γ-TiAl(110)", "rev-vdW-DF2": 0.69, "r²SCAN+rVV10": 0.82, "optB88-vdW": 0.7, "RPBE": 0.64}], "agreement": {"margin": 0.05, "all methods but RPBE": {"on_each_member's_sign": {"agree": 12, "disagree": 0}, "on_each_pair's_order": {"agree": 47, "disagree": 1, "too_close_to_tell": 18}}, "all methods": {"on_each_member's_sign": {"agree": 12, "disagree": 0}, "on_each_pair's_order": {"agree": 45, "disagree": 2, "too_close_to_tell": 19}}, "r²SCAN+rVV10 against rev-vdW-DF2": {"on_each_member's_sign": {"agree": 12, "disagree": 0}, "on_each_pair's_order": {"agree": 49, "disagree": 1, "too_close_to_tell": 16}, "mean_difference": 0.105, "mean_absolute_difference_as_percent_of_the_mean_size": 15.8, "mean_absolute_difference_in_changes_between_members_as_percent_of_their_mean_size": 29.6}, "optB88-vdW against rev-vdW-DF2": {"on_each_member's_sign": {"agree": 12, "disagree": 0}, "on_each_pair's_order": {"agree": 50, "disagree": 0, "too_close_to_tell": 16}, "mean_difference": -0.00583, "mean_absolute_difference_as_percent_of_the_mean_size": 2.8, "mean_absolute_difference_in_changes_between_members_as_percent_of_their_mean_size": 13.9}, "RPBE against rev-vdW-DF2": {"on_each_member's_sign": {"agree": 12, "disagree": 0}, "on_each_pair's_order": {"agree": 49, "disagree": 1, "too_close_to_tell": 16}, "mean_difference": -0.0642, "mean_absolute_difference_as_percent_of_the_mean_size": 9.8, "mean_absolute_difference_in_changes_between_members_as_percent_of_their_mean_size": 21.1}}}]}